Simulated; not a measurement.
{"formula": "Bi2GeTe4", "space_group": "R-3m", "property": "orbital make-up of the electronic states", "method": {"name": "r²SCAN+rVV10, with Löwdin's projections of the states", "program": "our DFT code", "known_error": "In our tests on 61 crystals, our DFT code and VASP agreed within 0.05 eV on a centre and 1 point on a share nine times in ten, but another choice of orbitals often changes a share by 10 to 60% of itself, and typically moves a centre by 0.1 eV, or by 0.3 for an early metal's d and 0.7 for a metal's p."}, "notes": ["Our DFT code projects the states on free atoms' orbitals, made orthogonal by Löwdin's method, and our own script averages over energy, so counts and shares are approximate.", "A shell's centre is the mean energy of the middle 80% of its filled states, over all its element's atoms, and its marks are the means around their 10% and 90% points. Its count includes its share of the bonds, so a formally empty shell has one too.", "Energies are from the valence-band top, and states are counted down to −17 eV. A shell may have gaps between its marks, so its centre is a mean and needn't be a level. Weight in a distant band can pull a mark far out, and the centre too.", "The shares of the highest filled and the lowest empty state are means over any states that are degenerate with them. Those within 0.3 eV can differ, since a flatter band nearby can outweigh that state.", "The rest of the states lies in shells that aren't named, such as most elements' outer s, or in no orbital, as between the atoms.", "These states are calculated without spin–orbit coupling, which would split Bi 6p and Te 5p, and could mix or swap the make-up of the band edges.", "The remaining notes are on the crystal's structure and ground state.", "Without spin–orbit coupling, the gap in r²SCAN+rVV10 of a compound of Pb, Bi or Po can be far wider than the real one, as it is in PbTe and Bi₂Te₃.", "With spin–orbit coupling a gap in r²SCAN+rVV10 is usually too narrow, so it needn't be nearer the real one than the gap without."], "structure": {"cell": {"a": 4.335, "c": 41.924}, "sites": [["Bi", "6c", 0, 0, 0.4225], ["Ge", "3a", 0, 0, 0], ["Te", "6c", 0, 0, 0.1308], ["Te", "6c", 0, 0, 0.294]], "relaxed_in": "r²SCAN+rVV10", "starting_structure": "a calculated one from the Materials Project"}, "values": {"filled_shells": {"Bi 6s": {"electrons_per_atom": 2.0, "centre_eV": -10.93, "lower_mark_eV": -13.0, "upper_mark_eV": -4.9}, "Bi 6p": {"electrons_per_atom": 2.6, "centre_eV": null, "lower_mark_eV": null, "upper_mark_eV": -1.7}, "Ge 4s": {"electrons_per_atom": 1.9, "centre_eV": -7.18, "lower_mark_eV": -10.9, "upper_mark_eV": -0.9}, "Ge 4p": {"electrons_per_atom": 2.1, "centre_eV": null, "lower_mark_eV": null, "upper_mark_eV": -1.6}, "Te 5s": {"electrons_per_atom": 1.8, "centre_eV": -10.92, "lower_mark_eV": -12.6, "upper_mark_eV": -7.3}, "Te 5p": {"electrons_per_atom": 4.3, "centre_eV": -2.42, "lower_mark_eV": -5.5, "upper_mark_eV": -0.7}}, "shares_within_0.3_eV_of_the_valence_band_top_percent": {"Te 5p": 78, "Ge 4s": 9, "Bi 6s": 5, "Bi 6p": 4, "Ge 4p": 1, "Te 5s": 1, "the rest": 2}, "shares_within_0.3_eV_of_the_conduction_band_bottom_percent": {"Bi 6p": 43, "Ge 4p": 26, "Te 5p": 18, "Te 5s": 7, "Bi 6s": 1, "the rest": 4}, "shares_of_the_highest_filled_state_percent": {"Te 5p": 80, "Bi 6s": 11, "Ge 4s": 4, "Te 5s": 1, "Bi 6p": 1, "the rest": 3}, "shares_of_the_lowest_empty_state_percent": {"Bi 6p": 50, "Ge 4p": 28, "Te 5s": 11, "Te 5p": 7, "the rest": 4}}, "ground_state": {"method": "r²SCAN+rVV10", "program": "our DFT code", "energy_above_hull_meV_per_atom": 22, "magnetic_order": "none"}, "notes_on_the_results": {"notes": ["Part of Bi 6p lies far down, among the s bands, which pull its lower mark down to −9.1 eV, and can pull its centre too, which comes out at −3.64 eV, so neither is given as a value.", "Part of Ge 4p lies far down, among the s bands, which pull its lower mark down to −10.3 eV, and can pull its centre too, which comes out at −3.73 eV, so neither is given as a value."]}, "run_times": {"this_property": ["Our DFT code, r²SCAN+rVV10 single point with density of states (7 atoms, 8×8×8 k-mesh, 15×15×15 k-mesh for the density of states): 32 s on 16 vCPUs (AMD EPYC)."]}}